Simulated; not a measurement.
{"formula": "Ba12Pd6Ag", "space_group": "Im-3", "property": "orbital make-up of the electronic states", "method": {"name": "r²SCAN, with Löwdin's projections of the states", "program": "our DFT code", "known_error": "In our tests on 61 crystals, our DFT code and VASP agreed within 0.05 eV on a centre and 1 point on a share nine times in ten, but another choice of orbitals often changes a share by 10 to 60% of itself, and typically moves a centre by 0.1 eV, or by 0.3 for an early metal's d and 0.7 for a metal's p."}, "notes": ["Our DFT code projects the states on free atoms' orbitals, made orthogonal by Löwdin's method, and our own script averages over energy, so counts and shares are approximate.", "A shell's centre is the mean energy of the middle 80% of its filled states, over all its element's atoms, and its marks are the means around their 10% and 90% points. Its count includes its share of the bonds, so a formally empty shell has one too.", "Energies are from the Fermi level, and states are counted down to −12 eV, or −17 for Ba 5p. A shell may have gaps between its marks, so its centre is a mean and needn't be a level. Weight in a distant band can pull a mark far out, and the centre too.", "Densities of states are of both spins, and are converged to about 5%, except beside narrow peaks and in dips. Those at the Fermi level are averaged over about 0.1 eV, so beside a steep edge they take in its tail.", "The rest of the states lies in shells that aren't named, such as most elements' outer s, or in no orbital, as between the atoms. Most metals' empty p shells aren't projected on, so their neighbours' counts and shares take in part of that weight.", "The empty d shell of Ba is projected on for the shares, and not for the counts.", "The d shell of Ba is wide enough to take in part of the neighbours' states, so its weight at the Fermi level can be too high.", "These states are calculated without spin–orbit coupling, which would split Ba 5p."], "caution": "The crystal's structure or ground state is in some doubt; see the notes after the results.", "values": {"filled_shells": {"Ba 5p": {"electrons_per_atom": 6.0, "centre_eV": -14.31, "lower_mark_eV": -14.6, "upper_mark_eV": -14.1}, "Pd 4d": {"electrons_per_atom": 9.7, "centre_eV": -2.74, "lower_mark_eV": -3.4, "upper_mark_eV": -2.2}, "Ag 4d": {"electrons_per_atom": 10.0, "centre_eV": -4.24, "lower_mark_eV": -4.3, "upper_mark_eV": -4.2}}, "states_at_the_fermi_level_per_eV_per_atom": 0.48, "mean_states_per_eV_per_atom_in_ranges_from_the_fermi_level": {"−1.5 to 0 eV": 0.59, "−0.3 to 0 eV": 0.61, "0 to 0.3 eV": 0.61, "0 to 1.5 eV": 1.05}, "shares_at_the_fermi_level_percent": {"Ba 5d": 71, "Pd 4d": 5, "the rest": 25}, "states_at_the_fermi_level_per_eV_per_atom_of_its_element": {"Ba 5d": 0.54, "Pd 4d": 0.069, "Ag 4d": 0.014}}, "structure": {"cell": {"a": 11.508}, "sites": [["Ba", "24g", 0, 0.182, 0.3146], ["Pd", "12e", 0.1196, 0, 0.5], ["Ag", "2a", 0, 0, 0]], "relaxed_in": "r²SCAN", "starting_structure": "a calculated one from the Alexandria database"}, "ground_state": {"method": "r²SCAN", "program": "our DFT code", "energy_above_hull_meV_per_atom": 44, "magnetic_order": "ferromagnetic"}, "notes_on_the_results": {"notes": ["Within 1.5 eV of the Fermi level the density of states, per eV and atom and averaged over about 0.1 eV, is highest (1.59) at the upper end of that range. Within 1.5 eV of the Fermi level it is lowest (0.092) at the lower end of that range.", "The remaining notes are on the crystal's structure and ground state.", "DFT often gives a metal weak moments that the real one lacks, so this one's may not be real."]}, "run_times": {"this_property": ["Our DFT code, r²SCAN single point with density of states, 8 runs (19 atoms, 8×8×8 k-mesh for the density of states, spin-polarised): from 2.1 min (5×5×5 k-mesh) to 7.9 min (7×7×7 k-mesh) on 16 vCPUs, summing to 28 min.", "Of these, the runs added for the analysis of the shells (methods run: r²SCAN) used 3.3 vCPU-hours.", "Of these, the runs added for the analysis of the Fermi level (methods run: r²SCAN) used 4.3 vCPU-hours.", "A calculation may also rest on runs that weren't added for it."]}}